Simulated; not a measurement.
{"material": "amorphous Ta₂O₅", "defect": "Ge in place of Ta", "method": "These results are calculated by density functional theory, in the hybrid HSE06 unless a key names another functional. The film is modelled by 6 periodic cells, with no surface, which were chosen from 8 for a low energy and a wide gap. First the learned potential PET-MAD-S 1.6 quenched them from the melt at about 70 K/ps, with springs to keep hot anions from pairing. r²SCAN then aged each by keeping whichever of over 100 local disturbances lowered it, and r²SCAN+rVV10 relaxed it to zero stress. Plain r²SCAN then relaxed its atoms once more. Each site is a random Ta atom of a cell. The film only relaxes about the defect, and isn't melted or annealed with it, so an impurity that was there during growth may be bonded otherwise. Our plane-wave PAW DFT code relaxed each charge at fixed volume and spin, first in r²SCAN (500 eV) from distorted starts and from the neighbouring charges' structures, and then in HSE06 (450 eV) from the best of those, at Γ. Spin–orbit coupling and zero-point motion are left out. Charged cells have Kumagai and Oba's correction, and vertical levels that of Gake et al., both in our own code, with the film's dielectric constants from perturbation theory in r²SCAN, at Γ in one to three of its cells.", "known_error": "In our tests, mostly on vacancies, H and main-group guests in oxides and nitrides, a site's thermodynamic level in HSE06 moved by 0.05 eV in VASP at the same structures (root mean square), by 0.2 in a cell four times as large, and by 0.2 with 60% more starts, which moved a mean of six sites by 0.1. Most hardly moved, and a few by 1 eV or more. Those starts moved HSE06's vertical levels by 0.4 eV, and formation energies in both HSE06 and r²SCAN by 0.2, apart from two sites in Si₃N₄. Where we compared them, HSE06's gaps of such cells lay from about 1.5 eV under measured ones (SiO₂ and AlN) to about 1 over (Nb₂O₅), so whether a level near an edge is in a real film's gap isn't settled.", "check_against_measurements": "In HSE06, eleven vertical levels in amorphous oxides were 0.9 eV from measured absorption, photoemission and detrapping energies (root mean square), which misses our bar of 0.6, though an absorption also has the attraction that these leave out. The error in a change was 1.2 eV, against 2.1 for predicting none. HSE06's thermodynamic levels in two silicate glasses failed against redox potentials in melts: under 80% of pairs were in order, and changes were worse than predicting none. A melt compensates each charge and these cells don't, and the errors follow the defect's charge, by about 1 eV for each unit.", "definitions": "A level is the Fermi level at which two relaxed charges are equal in energy, whatever barrier lies between them. A vertical level keeps the atoms of its first charge, and has no attraction between electron and hole. Each method's edges are its own highest filled and lowest empty levels of the same cell with nothing added. They can be tail states, and they and the film's own traps can lie on the miscoordinated atoms that a fast quench leaves. U is the level at which a charge gains an electron less that at which it loses one. It is given only at sites where every carrier is on or beside the defect, and the spin on the Ge changes in both steps with no bond between anions made or broken, so its mean needn't be the difference of the mean levels. A carrier counts as spread if under about half of it lies in a sphere of 15 atoms' volume. So small a cell can't hold a shallow, hydrogen-like state. A state with no unpaired electron is spin-restricted. Each method has its own state of each charge, which is the lowest that it found, except that one with a spread carrier has to be 0.7 eV lower to count, and one with a carrier trapped elsewhere 0.5 eV. Charges that weren't tried can be lower, as the film itself can trap further carriers. A bond is any contact within 0.45 Å of the covalent radii's sum that no third atom bridges at over 80°. Formation energies have the Fermi level at the method's own valence edge, and exchange atoms with Ge and bcc Ta. They leave out what the glass itself gained, where undoing the defect shows a gain. If the Ge held all the change, its formal valence would be the charge plus 5.", "charges_tried": ["0", "−1", "−2", "−3"], "sites": 6, "levels": [{"charges": "0/−1", "above_valence_edge_in_hse06_ev": {"mean": 1.16, "standard_deviation": 0.37, "sites": 6}, "below_conduction_edge_in_hse06_ev": {"mean": 3.72, "standard_deviation": 0.37, "sites": 6}, "above_valence_edge_by_site_in_hse06_ev": [1.13, 0.69, 1.02, 1.18, 1.11, 1.83], "above_valence_edge_where_all_carriers_are_on_or_beside_the_defect_in_hse06_ev": {"mean": 1.16, "standard_deviation": 0.42, "sites": 5}, "above_valence_edge_in_r2scan_ev": {"mean": 0.45, "standard_deviation": 0.33, "sites": 6}, "notes_on_hse06": ["At 5 of the 6 sites the spin changes on the atoms beside the Ge, and hardly on the Ge itself.", "At 1 of the 6 sites a carrier lies mainly on the film's atoms beyond the defect's first neighbours at charge 0, in a trap that the film has anyway or that the defect made."]}, {"charges": "−1/−2", "above_valence_edge_in_hse06_ev": {"mean": 4.69, "standard_deviation": 0.42, "sites": 6}, "below_conduction_edge_in_hse06_ev": {"mean": 0.19, "standard_deviation": 0.43, "sites": 6}, "above_valence_edge_by_site_in_hse06_ev": [4.63, 5.02, 5.01, 4.9, 4.69, 3.91], "above_valence_edge_where_all_carriers_are_on_or_beside_the_defect_in_hse06_ev": {"mean": 4.69, "standard_deviation": 0.47, "sites": 5}, "above_valence_edge_in_r2scan_ev": {"mean": 3.81, "standard_deviation": 0.4, "sites": 6}, "notes_on_hse06": ["At 2 of the 6 sites it lies above the conduction edge, so charge −2 is at best metastable.", "At 1 of the 6 sites a carrier lies mainly on the film's atoms beyond the defect's first neighbours at charge −2, in a trap that the film has anyway or that the defect made."]}, {"charges": "−2/−3", "above_valence_edge_in_hse06_ev": {"mean": 3.29, "standard_deviation": 0.8, "sites": 6}, "below_conduction_edge_in_hse06_ev": {"mean": 1.59, "standard_deviation": 0.79, "sites": 6}, "above_valence_edge_by_site_in_hse06_ev": [3.29, 2.37, 3.15, 3.3, 4.76, 2.88], "above_valence_edge_where_all_carriers_are_on_or_beside_the_defect_in_hse06_ev": {"mean": 3.0, "standard_deviation": 0.39, "sites": 5}, "above_valence_edge_in_r2scan_ev": {"mean": 2.53, "standard_deviation": 0.77, "sites": 6}, "notes_on_hse06": ["At 1 of the 6 sites a carrier lies mainly on the film's atoms beyond the defect's first neighbours at charge −2, in a trap that the film has anyway or that the defect made."]}, {"charges": "−1/−3", "above_valence_edge_in_hse06_ev": {"mean": 3.99, "standard_deviation": 0.45, "sites": 6}, "below_conduction_edge_in_hse06_ev": {"mean": 0.89, "standard_deviation": 0.44, "sites": 6}, "above_valence_edge_by_site_in_hse06_ev": [3.96, 3.7, 4.08, 4.1, 4.73, 3.4], "above_valence_edge_in_r2scan_ev": {"mean": 3.17, "standard_deviation": 0.43, "sites": 6}}], "vertical_levels": [{"from_charge": "0", "to_charge": "−1", "above_valence_edge_in_hse06_ev": {"mean": 3.07, "standard_deviation": 0.39, "sites": 5}, "below_conduction_edge_in_hse06_ev": {"mean": 1.78, "standard_deviation": 0.38, "sites": 5}, "above_valence_edge_by_site_in_hse06_ev": [3.03, 2.76, 2.9, null, 2.9, 3.75], "notes_on_hse06": ["At 1 of the 6 sites there is no value, as a carrier lay away from the defect, the orbital nearest the gap wasn't the defect's, the changed state wasn't found on it, or a calculation failed. The mean leaves such sites out."]}, {"from_charge": "−2", "to_charge": "−1", "above_valence_edge_in_hse06_ev": {"mean": 2.02, "standard_deviation": 0.61, "sites": 5}, "below_conduction_edge_in_hse06_ev": {"mean": 2.86, "standard_deviation": 0.6, "sites": 5}, "above_valence_edge_by_site_in_hse06_ev": [2.16, 2.58, 1.93, 2.4, null, 1.02], "notes_on_hse06": ["At 1 of the 6 sites there is no value, as a carrier lay away from the defect, the orbital nearest the gap wasn't the defect's, the changed state wasn't found on it, or a calculation failed. The mean leaves such sites out."]}, {"from_charge": "−2", "to_charge": "−3", "above_valence_edge_in_hse06_ev": {"mean": 4.83, "standard_deviation": 0.26, "sites": 5}, "below_conduction_edge_in_hse06_ev": {"mean": 0.06, "standard_deviation": 0.21, "sites": 5}, "above_valence_edge_by_site_in_hse06_ev": [4.89, 4.85, 4.74, 5.19, null, 4.47], "notes_on_hse06": ["At 3 of the 6 sites it lies within the conduction band.", "At 1 of the 6 sites there is no value, as a carrier lay away from the defect, the orbital nearest the gap wasn't the defect's, the changed state wasn't found on it, or a calculation failed. The mean leaves such sites out."]}, {"from_charge": "−3", "to_charge": "−2", "above_valence_edge_in_hse06_ev": {"mean": 1.36, "standard_deviation": 0.32, "sites": 6}, "below_conduction_edge_in_hse06_ev": {"mean": 3.52, "standard_deviation": 0.36, "sites": 6}, "above_valence_edge_by_site_in_hse06_ev": [1.35, 0.94, 1.51, 1.06, 1.82, 1.48]}], "u_by_charge_in_hse06_ev": {"−2": {"mean": -1.7, "standard_deviation": 0.62, "sites": 5}}, "states_in_hse06": [{"charge": "0", "sites_by_where_its_carriers_lie": {"on or beside the defect": 5, "some trapped elsewhere in the film": 1}, "sites_where_it_is_the_lowest_of_the_charges_tried_somewhere_in_the_gap": 6, "sites_by_unpaired_electrons": {"1": 6}, "sites_by_element_with_most_spin": {"O": 6}, "the_guests_spin_and_bonds_are_of": "the 5 of these sites with no carrier elsewhere", "spin_on_the_added_Ge_where_the_state_has_unpaired_electrons": {"mean": -0.01, "standard_deviation": 0.0, "sites": 5}, "bonds_of_the_added_Ge": {"O": {"mean_number": 4.6, "mean_length_angstrom": 1.8}}, "formation_energy_in_r2scan_ev": {"mean": 6.62, "standard_deviation": 0.23, "sites": 6}}, {"charge": "−1", "sites_where_it_is_the_lowest_of_the_charges_tried_somewhere_in_the_gap": 6, "sites_by_unpaired_electrons": {"0": 6}, "bonds_of_the_added_Ge": {"O": {"mean_number": 4.5, "mean_length_angstrom": 1.8}}, "formation_energy_in_r2scan_ev": {"mean": 7.07, "standard_deviation": 0.17, "sites": 6}}, {"charge": "−2", "sites_by_where_its_carriers_lie": {"on or beside the defect": 5, "some trapped elsewhere in the film": 1}, "sites_where_it_is_the_lowest_of_the_charges_tried_somewhere_in_the_gap": 1, "sites_by_unpaired_electrons": {"1": 6}, "sites_by_element_with_most_spin": {"Ge": 5, "Ta": 1}, "the_guests_spin_and_bonds_are_of": "the 5 of these sites with no carrier elsewhere", "spin_on_the_added_Ge_where_the_state_has_unpaired_electrons": {"mean": 0.5, "standard_deviation": 0.06, "sites": 5}, "bonds_of_the_added_Ge": {"O": {"mean_number": 3.4, "mean_length_angstrom": 1.83}}, "formation_energy_in_r2scan_ev": {"mean": 10.88, "standard_deviation": 0.29, "sites": 6}}, {"charge": "−3", "sites_by_where_its_carriers_lie": {"on or beside the defect": 6}, "sites_where_it_is_the_lowest_of_the_charges_tried_somewhere_in_the_gap": 6, "sites_by_unpaired_electrons": {"0": 6}, "bonds_of_the_added_Ge": {"O": {"mean_number": 3.0, "mean_length_angstrom": 1.93}, "Ta": {"mean_number": 0.3, "mean_length_angstrom": 2.93}}, "formation_energy_in_r2scan_ev": {"mean": 13.42, "standard_deviation": 0.86, "sites": 6}}], "film": {"cells": 6, "atoms_in_a_cell": {"O": 75, "Ta": 30}, "atoms_of_all_its_cells_by_number_of_bonds_in_r2scan": {"O": {"2": 305, "3": 144, "4": 1}, "Ta": {"4": 2, "5": 50, "6": 109, "7": 18, "8": 1}}, "density_in_r2scan_rvv10_g_per_cm3": 7.66, "static_dielectric_constant_in_r2scan": 22.49, "electronic_dielectric_constant_in_r2scan": 4.44, "gap_in_hse06_ev": 4.88, "gap_in_r2scan_ev": 3.78, "cells_found_to_trap_one_hole_stably_with_nothing_added_in_hse06": "6 of 6", "level_of_that_hole_above_valence_edge_in_hse06_ev": {"mean": 1.01, "standard_deviation": 0.08, "sites": 6}, "cells_found_to_trap_one_electron_stably_with_nothing_added_in_hse06": "6 of 6", "level_of_that_electron_above_valence_edge_in_hse06_ev": {"mean": 4.6, "standard_deviation": 0.14, "sites": 6}}, "run_times": ["a batch of r²SCAN relaxations in our DFT code, 126 runs (105 atoms): 13 to 740 s each on 16 vCPUs (AMD EPYC, Intel Xeon).", "a batch of HSE06 relaxations in our DFT code, 38 runs (105 atoms): 36 to 1,099 s each on 16 vCPUs (AMD EPYC).", "a batch of HSE06 single points in our DFT code, 6 runs (105 atoms): 76 to 233 s each on 16 vCPUs (AMD EPYC)."]}